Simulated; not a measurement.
{"formula": "Dy4O4Se3", "space_group": "Amm2", "property": "effective masses", "method": {"name": "r²SCAN without spin–orbit coupling or phonons, as the bare bands' conductivity masses, averaged over each edge's carriers at 300 K", "program": "Our DFT code and BoltzTraP2 26.3.1", "known_error": "We have no test with 4f electrons in the core, and in our tests against HSE06 with spin–orbit coupling, r²SCAN's mean masses were 8% off for the electrons of 12 semiconductors and 13% off for the holes of nine, which were mostly too light."}, "notes": ["A carrier's mass is the harmonic mean over directions.", "The distance to the next band is the least at one k-point, among the states within 0.1 eV of the edge.", "Real 4f levels, which are left out, can lie within the gap, and then take the place of a band edge.", "Coordinates of k are in the reciprocal axes of the conventional cell.", "The remaining notes are on the crystal's structure and ground state.", "Dy is calculated as trivalent, with its 4f electrons held in the core, so their moment and levels are left out. Its PAW file is pslibrary's, regenerated with an added f projector that was set by agreement with VASP.", "The gap in r²SCAN is typically 20 to 30% too narrow, by our tests."], "values": {"electron_mass_mₑ": 0.23, "electron_masses_by_direction_mₑ": {"along a": 0.08, "along b": 1.8, "along c": 5.2}, "electron_density_of_states_mass_mₑ": 0.76, "effective_density_of_conduction_states_at_300_K_per_cm3": 1.7e+19, "conduction_bottom_at": "zone-boundary point k = (0.5, 0, 0)", "distance_to_the_next_conduction_band_eV": 1.38, "hole_mass_mₑ": 0.64, "hole_masses_by_direction_mₑ": {"along b": 0.34, "along a": 0.71, "along c": 2.8}, "hole_density_of_states_mass_mₑ": 0.92, "effective_density_of_valence_states_at_300_K_per_cm3": 2.2e+19, "valence_top_at": "zone-boundary point k = (0.5, 0, 0)", "distance_to_the_next_valence_band_eV": 0.21}, "structure": {"cell": {"a": 8.277, "b": 3.834, "c": 12.394}, "sites": [["Dy", "2a", 0, 0, 0], ["Dy", "2b", 0.5, 0, 0.0161], ["Dy", "4c", 0.2376, 0, 0.6768], ["O", "2a", 0, 0, 0.5865], ["O", "2b", 0.5, 0, 0.6131], ["O", "4c", 0.2448, 0, 0.0822], ["Se", "2a", 0, 0, 0.3103], ["Se", "4c", 0.3516, 0, 0.3512]], "relaxed_in": "r²SCAN", "starting_structure": "a calculated one from the Alexandria database"}, "ground_state": {"method": "r²SCAN", "program": "our DFT code", "energy_above_hull_meV_per_atom": 1, "magnetic_order_without_4f_moments": "none"}, "run_times": {"this_property": ["Our DFT code, r²SCAN single point with band energies (11 atoms, 48 k-points, bands at 66 k-points): 29 s on 4 vCPUs (Intel Xeon).", "Our DFT code, r²SCAN single point with band energies, 5 runs (11 atoms, 48 k-points): from 20 s (bands at 253 k-points) to 51 s (bands at 256 k-points) on 16 vCPUs (Intel Xeon), summing to 2.5 min.", "BoltzTraP2, band interpolation and Boltzmann transport (11 atoms, 3 bands, 774 irreducible k-points): 26 s on 4 vCPUs (AMD EPYC).", "Together these used 44 vCPU-minutes."]}}